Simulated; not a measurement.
{"film": "amorphous Ta₂O₅", "guest": "W", "charge": "+6", "method": "Plane-wave PAW DFT in our DFT code, at Γ, in fixed periodic cells with one added atom of the guest. Many starts were proposed by a learned potential, and r²SCAN found every structure here, with a cutoff of 330 eV, coarse grids and a held total spin. Energies are single points at those structures, with a free spin and the program's search for lower electronic states, in r²SCAN, r²SCAN+rVV10 and PBEsol at 570 eV, and in HSE06 and DD-PBE0 at 510 eV. (The cutoffs are smooth, and the program's warnings quote their upper ends, 10% higher.) Another method may prefer another site, spin or path than r²SCAN's. DD-PBE0 is PBE0 with 1/ε∞ of exact exchange, here 0.23. A full shell with a wide gap was tested for a magnetic state only in r²SCAN. There is no spin–orbit coupling, and no thermal or zero-point term. A cell's highest filled and lowest empty Kohn–Sham levels are given where they lie at the guest, shifted for its images, which can put them outside the gap.", "cells": "The film is modelled by 6 periodic cells, with no surface, which were chosen from 8 for a low energy and a wide gap. First the learned potential PET-MAD-S 1.6 quenched them from the melt at a median rate of about 70 K/ps, with springs to keep hot anions from pairing. r²SCAN, in an earlier build of our DFT code, then aged each by keeping whichever of over 100 local disturbances lowered it, and r²SCAN+rVV10 relaxed it to zero stress. This record uses 3 of them.", "check_against_measurements": "This film and charge haven't been checked. In the method's main check, which it missed, singly charged ions' barriers in SiO₂ and As₂Se₃ were about a quarter too low. Six looser comparisons were from 56% too low to 31% too high, and four disputed or doubtful measurements were missed by factors of 2 to 9.", "known_errors": "Cells' barriers scatter by a median 21% of their mean. A missed chain leaves a barrier too high, and a missed site too low. Searched twice as hard from another seed, 11 barriers under 2.8 eV moved by a mean of 7% (37% at worst). Higher ones are usually too high: 11 moved by a mean of 12% (39% at worst), mostly downwards. The RPA, at r²SCAN's structures, differed from 113 full shells' barriers by a mean of 4%, and VASP's r²SCAN from 14 barriers by 1%. In cells four times as large, 9 barriers at charge +1 moved by a mean of 1.4%, and 3 other saddles weren't found again. Real films have rarer and deeper traps, and other defects, than a few small cells do.", "film_alone": {"atoms_in_a_cell": {"O": 75, "Ta": 30}, "density_g_per_cm3": 7.82, "r²SCAN_permittivity_at_Γ_as_a_median_of_three_cells": {"static": 22.33, "optical": 4.35}, "gap_at_Γ_eV": {"r²SCAN": 3.74, "r²SCAN+rVV10": 3.73, "PBEsol": 3.27, "HSE06": 4.81, "DD-PBE0": 5.39}}, "definitions": "A cell's barrier is the highest top on the lowest chain of hops found that takes the guest from its lowest site to a site at least 10 Å away, and counts from the lowest site. The search, in r²SCAN, pulled the guest from the low sites in many directions, ran elastic bands between some of them, converged the saddles that mattered, and relaxed to both sides of each. The other methods were run only at the first site and r²SCAN's one or two highest tops, so they can miss their own highest. It's that atom's own barrier, with no field and no other defect. The charge is the whole cell's, and the barrier has no correction for its images. The film's strain energy is that of its atoms as they stand, with the guest taken away, over the untouched film. Its lasting change compares the last site with the first, each emptied and relaxed. Two of the film's atoms count as bonded up to 0.33 Å over their covalent radii's sum, unless both are Si, Ge, B or P and they share two or more N, O or C neighbours. A bond is listed as broken or made only if their distance also changes by over 0.5 Å, and a metal's contacts with metals, Si or Ge aren't listed.", "this_charge's_mean_energy_over_the_stablest_at_mid-gap_eV": {"r²SCAN": 0.0, "HSE06": 0.0}, "methods_spread_percent_of_r²SCAN's": 5, "methods_agree_on_the_cells'_order": false, "rates": {"about": "log₁₀ of the rate a second of such a move, from each method's mean barrier, with an assumed prefactor of 10¹³ a second, no field, and the film and the charge unchanged. An error of 0.2 eV is 1.5 powers of ten at 400 °C.", "100 °C": {"r²SCAN": -37.9, "r²SCAN+rVV10": -37.9, "PBEsol": -35.6, "HSE06": -38.3, "DD-PBE0": -38.3, "r²SCAN's_slowest_and_fastest_cells": [-47.6, -22.6]}, "400 °C": {"r²SCAN": -15.2, "r²SCAN+rVV10": -15.2, "PBEsol": -14.0, "HSE06": -15.5, "DD-PBE0": -15.5, "r²SCAN's_slowest_and_fastest_cells": [-20.6, -6.7]}}, "by_cell": {"cell 1": {"search": "278 pulls and 24 bands met 256 sites and 27 converged saddles, in 18,217 force calls, of which the last 1,885 gained little or nothing.", "r²SCAN": {"first_site": {"film's_bonds_changed": {"broken": {"Ta–O": 12}, "made": {"Ta–O": 17}}, "neighbours_Å": "O 1.77, O 1.78, O 1.79, O 2.00, O 2.10, O 2.29", "guest's_Bader_charge_e": 3.15, "cell's_moment_μB": 0, "film's_strain_energy_eV": 16.15}, "highest_top": {"distance_from_the_lowest_site_Å": 3.7, "film's_bonds_changed_since_then": {"broken": {"Ta–O": 18}, "made": {"Ta–O": 12}}, "neighbours_Å": "O 1.75, O 1.82, O 1.92, O 2.11, O 2.18, O 2.23, O 2.40", "guest's_Bader_charge_e": 3.07, "cell's_moment_μB": 0, "lowest_empty_level": {"over_the_film's_valence_edge_eV": 1.99, "share_on_the_guest": 0.53}, "film's_strain_energy_eV": 16.53}, "hops": [{"top_eV": 3.3, "neighbours_at_the_top_Å": "O 1.80, O 1.95, O 1.98, O 2.01, O 2.10, O 2.12, O 2.20, O 2.84", "next_site_eV": 1.74, "guest_moves_Å": 0.5, "film's_largest_move_Å": 4.3, "lesser_sites_passed": 9}, {"top_eV": 3.0, "top_is": "the highest point of a pull or a band, as no saddle converged", "neighbours_at_the_top_Å": "O 1.75, O 1.81, O 1.88, O 1.89, O 2.09, O 2.54", "next_site_eV": 0.93, "guest_moves_Å": 1.8, "film's_largest_move_Å": 1.9, "lesser_sites_passed": 1}, {"top_eV": 4.19, "neighbours_at_the_top_Å": "O 1.75, O 1.82, O 1.92, O 2.11, O 2.18, O 2.23, O 2.40", "next_site_eV": 2.0, "neighbours_there_Å": "O 1.81, O 1.84, O 1.84, O 1.92, O 2.01, O 2.11", "guest_moves_Å": 6.0, "film's_largest_move_Å": 3.7, "lesser_sites_passed": 10}, {"top_eV": 3.33, "neighbours_at_the_top_Å": "O 1.78, O 1.82, O 1.83, O 1.99, O 2.07, O 2.43, O 2.60", "next_site_eV": 1.97, "guest_moves_Å": 2.4, "film's_largest_move_Å": 2.0, "lesser_sites_passed": 5}, {"top_eV": 3.18, "next_site_eV": 2.16, "guest_moves_Å": 2.5, "film's_largest_move_Å": 1.1, "lesser_sites_passed": 3}, {"top_eV": 3.26, "top_is": "the highest point of a pull or a band, as no saddle converged", "next_site_eV": 1.64, "neighbours_there_Å": "O 1.75, O 1.76, O 1.78, O 1.84", "guest_moves_Å": 0.6, "film's_largest_move_Å": 1.0}], "film's_bonds_changed_at_the_end": {"broken": {"Ta–O": 23}, "made": {"Ta–O": 22}}, "lasting_change_in_the_film_eV": -3.4}}, "cell 2": {"search": "848 pulls and 32 bands met 686 sites and 54 converged saddles, in 53,311 force calls, of which the last 9,609 gained little or nothing. It had gone on from a lower site that was found after it first ended.", "r²SCAN": {"lowest_site": {"film's_bonds_changed": {"broken": {"Ta–O": 14}, "made": {"Ta–O": 16}}, "neighbours_Å": "O 1.76, O 1.80, O 1.83, O 1.88, O 2.14", "guest's_Bader_charge_e": 3.09, "cell's_moment_μB": 0, "lowest_empty_level": {"over_the_film's_valence_edge_eV": 2.68, "share_on_the_guest": 0.35}, "film's_strain_energy_eV": 15.65}, "highest_top": {"distance_from_the_lowest_site_Å": 9.7, "film's_bonds_changed_since_then": {"broken": {"Ta–O": 36}, "made": {"Ta–O": 31}}, "neighbours_Å": "O 1.83, O 1.84, O 1.91, O 1.91, O 2.03, O 2.10", "guest's_Bader_charge_e": 3.09, "cell's_moment_μB": 0, "film's_strain_energy_eV": 19.7}, "hops": [{"top_eV": 4.16, "next_site_eV": 2.92, "guest_moves_Å": 3.6, "film's_largest_move_Å": 5.4, "lesser_sites_passed": 1}, {"top_eV": 4.25, "neighbours_at_the_top_Å": "O 1.75, O 1.79, O 1.88, O 1.91, O 2.13, O 2.58, O 2.79", "next_site_eV": 1.57, "neighbours_there_Å": "O 1.71, O 1.79, O 1.92, O 1.93, O 2.00, O 2.39", "guest_moves_Å": 2.8, "film's_largest_move_Å": 2.4, "lesser_sites_passed": 4}, {"top_eV": 3.3, "top_is": "the highest point of a pull or a band, as no saddle converged", "neighbours_at_the_top_Å": "O 1.76, O 1.80, O 1.88, O 1.94, O 2.02, O 2.51", "next_site_eV": 0.96, "neighbours_there_Å": "O 1.74, O 1.78, O 1.97, O 2.00, O 2.04, O 2.15", "guest_moves_Å": 0.1, "film's_largest_move_Å": 1.4}, {"top_eV": 4.02, "top_is": "the highest point of a pull or a band, as no saddle converged", "next_site_eV": 0.99, "neighbours_there_Å": "O 1.81, O 1.84, O 1.90, O 1.94, O 1.95, O 2.11", "guest_moves_Å": 2.8, "film's_largest_move_Å": 1.7, "lesser_sites_passed": 1}, {"top_eV": 3.7, "next_site_eV": 2.04, "neighbours_there_Å": "O 1.77, O 1.88, O 1.98, O 1.99, O 2.05, O 2.11, O 2.23", "guest_moves_Å": 1.8, "film's_largest_move_Å": 2.3, "lesser_sites_passed": 1}, {"top_eV": 4.49, "neighbours_at_the_top_Å": "O 1.83, O 1.84, O 1.91, O 1.91, O 2.03, O 2.10", "next_site_eV": 2.97, "neighbours_there_Å": "O 1.76, O 1.81, O 1.84, O 1.95, O 1.97, O 2.49", "guest_moves_Å": 1.1, "film's_largest_move_Å": 3.1, "lesser_sites_passed": 10}], "film's_bonds_changed_at_the_end": {"broken": {"Ta–O": 42}, "made": {"Ta–O": 42}}, "lasting_change_in_the_film_eV": 0.47}}}, "doubts": ["Some of these results are doubtful; see the notes after them."], "notes_on_the_results": {"doubts": ["In the single step over the highest top in cell 1, one of the film's atoms moves 1.7 Å, and the guest only 0.3 Å. That may be what frees the guest, or a lower chain may avoid it.", "The search in cell 1 was still finding lower chains or sites near its end.", "In cell 2 the guest leaves the film damaged, so a lower way probably exists, which may be a collective one."]}, "run_times": ["further relaxations at one charge, in r²SCAN at the searches' cutoff, in our DFT code, 3 runs (106 atoms): 85 to 103 s each on one H100.", "a stretch of the search for hops, in r²SCAN at the searches' cutoff, in our DFT code, 17 runs (106 atoms): 325 to 2,103 s each on one H100.", "searches for saddles and their ends with a learned potential, and not DFT, 12 runs (106 atoms): 480 to 1,188 s each on one shared H100.", "bands that could complete a lower chain, in r²SCAN at the searches' cutoff, in our DFT code, 4 runs (106 atoms): 29 to 55 s each on one H100.", "relaxations of the film with the guest taken out, in r²SCAN at the searches' cutoff, in our DFT code, 6 runs (105 atoms): 282 to 725 s each on 4 vCPUs (AMD EPYC, AMD EPYC 9755, Intel Xeon).", "single points in r²SCAN, with the search for lower states, in our DFT code, 15 runs (105 to 106 atoms): 294 to 2,111 s each on 8 vCPUs (AMD EPYC 9755).", "single points in r²SCAN, then r²SCAN+rVV10, then PBEsol, with the search for lower states, in our DFT code, 7 runs (106 atoms): 177 to 299 s each on 8 vCPUs (AMD EPYC 9755).", "single points in HSE06, then DD-PBE0, with the search for lower states, in our DFT code, 7 runs (106 atoms): 17 to 25 s each on one H100.", "single point with r²SCAN, then the RPA, in our DFT code, 2 runs (106 atoms): 46 to 63 s each on one H100."]}